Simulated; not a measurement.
{"material": "amorphous Zr₀.₈Ga₀.₂O₁.₉ on monolayer MoS₂", "family": "amorphous insulators on monolayer channels", "design": {"channel": "MoS2", "host": "Zr", "guest": "Ga", "share": 0.2, "nitrogen": 0}, "what": "one cell of amorphous Zr₀.₈Ga₀.₂O₁.₉", "formula": "Ga8Zr32O76", "method": "Quenched from the melt with the learned potential PET-MAD, which also gave the vibrations, and relaxed with its cell in r²SCAN (our DFT code). The gap with vibrations is from one snapshot, so its difference from the gap at rest is noisy. A gap is at Γ. It passes over one filled level for every 20 anions, and up to as many empty ones that are spread over fewer than ten atoms. The optical permittivity is from r²SCAN in VASP.", "check_against_measurements": {"summary": "This method failed its check, against 20 barriers for holes by photoemission on MoS₂ and WS₂ of one or more layers. A change of insulator was 1.31 eV off (root mean square), where 0.5 was allowed and predicting no change gives 1.28. The values were 1.0 eV off, and the worst, one each of TiO₂ and ZnO, 2.5 eV. Three changes of channel on silica were 0.95 eV off, against 0.57. Six conduction edges by internal photoemission were from 0.4 eV too low to 1.4 eV too high. These figures are from before hydrogen was tethered to the anions in the melt. The channel's gap, which the barrier for electrons subtracts, is unchecked, as are the density, the permittivity and the bonds.", "properties": {}}, "caveats": ["By our own rule, a cell is partly crystallised if its cations' strongest Bragg peak is over half a perfect crystal's. Glassy ones have 0.15 to 0.4 of it, and some lie between.", "The hybrid's gaps of these glasses can miss those of real films by about 2 eV either way. Silica's is 9.9 eV against a measured 8.9 (Afanas'ev and Stesmans, 2000)."], "quench_ps": 13.8, "partly_crystallised": false, "density_g_cm3": 5.005, "optical_permittivity_zz": 4.108, "gap_ev": {"r2scan": 4.136, "hse06": 5.221, "dielectric_dependent_pbe0": 5.923, "dielectric_dependent_pbe0_with_vibrations": 5.693}, "cations": {"Ga": {"anions_around": 4.5, "median_bond_angstrom": 1.887}, "Zr": {"anions_around": 6.375, "median_bond_angstrom": 2.122}}, "largest_force_left_ev_angstrom": 0.041, "structure_from_learned_potential": {"lattice_angstrom": [[11.547, 0.0, 0.0], [0.0, 11.547, 0.0], [0.0, 0.0, 11.547]], "sites_fractional": [["O", 0.1348, 0.4245, 0.796], ["O", 0.0397, 0.5668, 0.9486], ["O", 0.7135, 0.512, 0.1522], ["O", 0.0132, 0.707, 0.1808], ["O", 0.792, 0.5967, 0.4929], ["O", 0.5972, 0.4778, 0.5902], ["O", 0.1025, 0.1952, 0.7464], ["Zr", 0.2239, 0.6529, 0.4978], ["O", 0.1914, 0.7305, 0.0117], ["O", 0.688, 0.8559, 0.7718], ["O", 0.256, 0.2807, 0.9267], ["O", 0.5437, 0.7213, 0.935], ["O", 0.5051, 0.8939, 0.2931], ["O", 0.9105, 0.2571, 0.2245], ["Zr", 0.0058, 0.3699, 0.31], ["O", 0.7658, 0.0829, 0.839], ["Zr", 0.2792, 0.4671, 0.2554], ["Zr", 0.2741, 0.8093, 0.7223], ["O", 0.1625, 0.7802, 0.3515], ["O", 0.7079, 0.4368, 0.3603], ["O", 0.1305, 0.7917, 0.8219], ["Zr", 0.7397, 0.152, 0.6748], ["Zr", 0.7656, 0.4217, 0.5143], ["Zr", 0.4284, 0.3981, 0.9607], ["Zr", 0.5269, 0.3371, 0.6605], ["O", 0.1593, 0.5449, 0.3623], ["Zr", 0.3774, 0.6775, 0.0135], ["O", 0.5843, 0.7386, 0.5483], ["O", 0.1889, 0.3234, 0.3148], ["Ga", 0.9125, 0.6447, 0.8778], ["Zr", 0.5633, 0.4516, 0.2348], ["Zr", 0.5037, 0.6006, 0.4829], ["O", 0.3892, 0.2671, 0.5771], ["O", 0.3569, 0.556, 0.5596], ["O", 0.6026, 0.2895, 0.2249], ["O", 0.163, 0.3127, 0.5668], ["Ga", 0.4304, 0.0078, 0.3744], ["O", 0.3203, 0.1136, 0.1147], ["O", 0.6987, 0.7335, 0.1375], ["O", 0.3931, 0.3639, 0.1434], ["Zr", 0.6136, 0.111, 0.9406], ["O", 0.9121, 0.7857, 0.9638], ["Ga", 0.9169, 0.6249, 0.5963], ["O", 0.4958, 0.9858, 0.5137], ["O", 0.6689, 0.2694, 0.5644], ["Ga", 0.0233, 0.6601, 0.3393], ["O", 0.9716, 0.9572, 0.3798], ["O", 0.7922, 0.5457, 0.911], ["O", 0.1439, 0.1113, 0.3522], ["Zr", 0.7592, 0.3621, 0.8874], ["Zr", 0.4031, 0.0442, 0.6582], ["Zr", 0.8233, 0.9237, 0.883], ["Ga", 0.9136, 0.0097, 0.5191], ["O", 0.6645, 0.9305, 0.9774], ["O", 0.3401, 0.6932, 0.8398], ["O", 0.93, 0.5231, 0.2995], ["O", 0.3636, 0.1729, 0.7706], ["Zr", 0.2556, 0.3077, 0.7269], ["O", 0.5999, 0.4413, 0.9311], ["O", 0.076, 0.9339, 0.1597], ["Zr", 0.619, 0.8899, 0.608], ["Zr", 0.1553, 0.9408, 0.4379], ["O", 0.9329, 0.3358, 0.4623], ["O", 0.424, 0.4625, 0.3504], ["O", 0.8387, 0.2957, 0.7435], ["O", 0.2758, 0.0645, 0.5266], ["Zr", 0.2629, 0.2221, 0.4448], ["Ga", 0.1129, 0.6183, 0.1002], ["O", 0.2525, 0.8301, 0.5512], ["O", 0.5789, 0.0665, 0.6957], ["O", 0.9054, 0.154, 0.5915], ["O", 0.2495, 0.9853, 0.7552], ["O", 0.7331, 0.2357, 0.0084], ["Zr", 0.079, 0.8728, 0.9701], ["O", 0.9166, 0.4671, 0.6347], ["Ga", 0.0929, 0.0364, 0.7315], ["O", 0.055, 0.9733, 0.5888], ["Zr", 0.7637, 0.6112, 0.3017], ["O", 0.7673, 0.9811, 0.5717], ["O", 0.0344, 0.6706, 0.5011], ["Zr", 0.657, 0.6052, 0.0156], ["O", 0.7585, 0.946, 0.2325], ["O", 0.4915, 0.5516, 0.0807], ["O", 0.5903, 0.6169, 0.325], ["O", 0.2833, 0.6312, 0.1787], ["O", 0.9889, 0.9691, 0.8324], ["Zr", 0.3349, 0.7903, 0.2634], ["O", 0.1202, 0.4559, 0.1341], ["O", 0.2837, 0.5115, 0.9633], ["Zr", 0.3213, 0.1038, 0.9326], ["O", 0.9343, 0.3281, 0.9583], ["Zr", 0.6159, 0.8918, 0.1569], ["O", 0.0827, 0.2082, 0.0798], ["O", 0.4072, 0.1636, 0.3405], ["O", 0.627, 0.2639, 0.7938], ["O", 0.8695, 0.7488, 0.3343], ["O", 0.9078, 0.7001, 0.733], ["Zr", 0.1069, 0.3671, 0.9764], ["Zr", 0.4721, 0.1976, 0.1747], ["Zr", 0.1635, 0.0824, 0.1756], ["Zr", 0.182, 0.6028, 0.8385], ["O", 0.4041, 0.4012, 0.7793], ["Ga", 0.5487, 0.8623, 0.8605], ["O", 0.4638, 0.0011, 0.9045], ["O", 0.4523, 0.8724, 0.7167], ["O", 0.4745, 0.2225, 0.9822], ["O", 0.182, 0.0114, 0.9788], ["O", 0.2884, 0.9555, 0.3089], ["O", 0.1896, 0.6464, 0.6737], ["Zr", 0.9136, 0.8788, 0.2293], ["Zr", 0.897, 0.1883, 0.0694], ["O", 0.8921, 0.0146, 0.042], ["O", 0.377, 0.7023, 0.3992], ["Zr", 0.99, 0.3068, 0.636], ["O", 0.5757, 0.0698, 0.1156], ["O", 0.421, 0.8139, 0.1085]]}, "structure_after_r2scan": {"lattice_angstrom": [[11.272, 0.038, -0.249], [0.038, 11.75, -0.11], [-0.249, -0.11, 11.762]], "sites_fractional": [["O", 0.1266, 0.4194, 0.7895], ["O", 0.0492, 0.5748, 0.9579], ["O", 0.717, 0.5131, 0.1481], ["O", 0.0123, 0.7036, 0.183], ["O", 0.7981, 0.5899, 0.4909], ["O", 0.6023, 0.4872, 0.5815], ["O", 0.0994, 0.1908, 0.7453], ["Zr", 0.2308, 0.6575, 0.4968], ["O", 0.2005, 0.7513, 0.0369], ["O", 0.6914, 0.8553, 0.7777], ["O", 0.2605, 0.2819, 0.9259], ["O", 0.5409, 0.7225, 0.9376], ["O", 0.5108, 0.8941, 0.2949], ["O", 0.9104, 0.2695, 0.2241], ["Zr", 0.0071, 0.3734, 0.3184], ["O", 0.7316, 0.08, 0.8306], ["Zr", 0.2815, 0.4646, 0.2562], ["Zr", 0.2732, 0.8046, 0.7292], ["O", 0.1517, 0.7839, 0.3565], ["O", 0.7019, 0.4441, 0.3522], ["O", 0.1312, 0.7871, 0.8268], ["Zr", 0.7259, 0.1576, 0.6716], ["Zr", 0.7582, 0.4166, 0.5059], ["Zr", 0.4276, 0.3947, 0.9583], ["Zr", 0.5196, 0.359, 0.6508], ["O", 0.1673, 0.5497, 0.3582], ["Zr", 0.3742, 0.6736, 0.0135], ["O", 0.5957, 0.7372, 0.5488], ["O", 0.1929, 0.3277, 0.3221], ["Ga", 0.9162, 0.6479, 0.8859], ["Zr", 0.5653, 0.4521, 0.2239], ["Zr", 0.5143, 0.6052, 0.4705], ["O", 0.38, 0.2746, 0.5779], ["O", 0.3673, 0.5555, 0.5452], ["O", 0.6113, 0.292, 0.2131], ["O", 0.1527, 0.3008, 0.5666], ["Ga", 0.4338, 0.0032, 0.3758], ["O", 0.3206, 0.1238, 0.116], ["O", 0.7068, 0.7291, 0.1402], ["O", 0.3952, 0.3648, 0.1438], ["Zr", 0.6283, 0.1079, 0.9737], ["O", 0.9128, 0.7939, 0.9519], ["Ga", 0.9273, 0.5987, 0.5971], ["O", 0.4734, 0.9569, 0.5167], ["O", 0.6598, 0.2751, 0.5568], ["Ga", 0.0267, 0.6553, 0.3415], ["O", 0.9722, 0.9585, 0.3866], ["O", 0.7887, 0.5568, 0.9042], ["O", 0.1438, 0.112, 0.3422], ["Zr", 0.76, 0.3714, 0.8743], ["Zr", 0.3951, 0.0349, 0.66], ["Zr", 0.8195, 0.9411, 0.8889], ["Ga", 0.9057, 0.0096, 0.52], ["O", 0.6628, 0.9223, 0.9876], ["O", 0.3296, 0.686, 0.8468], ["O", 0.9315, 0.5228, 0.2974], ["O", 0.3561, 0.1667, 0.7686], ["Zr", 0.2522, 0.3001, 0.7247], ["O", 0.5981, 0.4453, 0.9252], ["O", 0.052, 0.9462, 0.1435], ["Zr", 0.6166, 0.8865, 0.613], ["Zr", 0.1546, 0.9426, 0.4427], ["O", 0.9307, 0.3415, 0.462], ["O", 0.4364, 0.4643, 0.3454], ["O", 0.8477, 0.2717, 0.7565], ["O", 0.268, 0.0674, 0.5291], ["Zr", 0.2588, 0.2201, 0.4466], ["Ga", 0.1203, 0.6231, 0.104], ["O", 0.2473, 0.8329, 0.5594], ["O", 0.5672, 0.0708, 0.6733], ["O", 0.8896, 0.1562, 0.5794], ["O", 0.2462, 0.9794, 0.7614], ["O", 0.7313, 0.2575, 0.9951], ["Zr", 0.0892, 0.8718, 0.9696], ["O", 0.8896, 0.4489, 0.6426], ["Ga", 0.0894, 0.0349, 0.7361], ["O", 0.0499, 0.9743, 0.5932], ["Zr", 0.7656, 0.6122, 0.2992], ["O", 0.7613, 0.9776, 0.5746], ["O", 0.0413, 0.6469, 0.5043], ["Zr", 0.6577, 0.605, 0.0144], ["O", 0.7688, 0.9373, 0.2285], ["O", 0.4906, 0.5471, 0.0724], ["O", 0.5885, 0.6256, 0.3129], ["O", 0.2878, 0.6259, 0.1797], ["O", 0.9878, 0.9788, 0.8409], ["Zr", 0.3381, 0.7896, 0.2608], ["O", 0.1267, 0.4569, 0.1346], ["O", 0.2746, 0.5081, 0.9589], ["Zr", 0.3284, 0.1076, 0.9335], ["O", 0.9372, 0.3485, 0.9603], ["Zr", 0.6167, 0.8824, 0.1587], ["O", 0.0843, 0.21, 0.0759], ["O", 0.4138, 0.1576, 0.3483], ["O", 0.6268, 0.2884, 0.7707], ["O", 0.8766, 0.744, 0.3446], ["O", 0.9772, 0.6381, 0.7453], ["Zr", 0.1155, 0.3775, 0.9771], ["Zr", 0.4737, 0.1976, 0.1871], ["Zr", 0.162, 0.083, 0.1698], ["Zr", 0.1662, 0.5938, 0.819], ["O", 0.3977, 0.4005, 0.7785], ["Ga", 0.5528, 0.8625, 0.8669], ["O", 0.4737, 0.0087, 0.9047], ["O", 0.4526, 0.8679, 0.7252], ["O", 0.4822, 0.2208, 0.9887], ["O", 0.1957, 0.0062, 0.985], ["O", 0.2852, 0.9504, 0.3084], ["O", 0.2073, 0.6454, 0.6678], ["Zr", 0.9226, 0.8674, 0.2407], ["Zr", 0.8975, 0.2143, 0.0666], ["O", 0.8404, 0.0565, 0.0271], ["O", 0.3797, 0.7122, 0.4], ["Zr", 0.9807, 0.2961, 0.6381], ["O", 0.5765, 0.0653, 0.1338], ["O", 0.4328, 0.8023, 0.1163]]}, "run_times": ["r²SCAN and HSE06 on the channel in our DFT code, 2 runs (3 to 12 atoms): 8 to 30 s each on 16 vCPUs (AMD EPYC, Intel Xeon).", "melt, quench and vibrations of the glass with PET-MAD, 6 runs (116 atoms): 1,118 to 2,377 s each on 4 vCPUs (AMD EPYC, Intel Xeon).", "r²SCAN relaxation of the glass in our DFT code, 6 runs (116 atoms): 289 to 874 s each on 16 vCPUs (AMD EPYC, Intel Xeon).", "levels of the glass in our DFT code, once with HSE06 and twice with dielectric-dependent PBE0, 6 runs (116 atoms): 383 to 644 s each on 16 vCPUs (AMD EPYC, Intel Xeon).", "melt and quench of the film with PET-MAD, 16 runs (128 atoms): 2,256 to 2,701 s each on 4 vCPUs (AMD EPYC).", "relaxation of the sheet on the film with PET-MAD and D3, 16 runs (164 atoms): 298 to 764 s each on 4 vCPUs (AMD EPYC).", "r²SCAN+rVV10 relaxation of the stack in our DFT code, 16 runs (164 atoms): 52 to 127 s each on 16 vCPUs (AMD EPYC)."]}